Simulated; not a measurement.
{"formula": "ZrPdSb", "space_group": "Pnma", "property": "surface energy and work function", "of": {"face": "(1 0 0)", "termination": "Zr, with Pd at 1.01 Å beneath it as cut"}, "method": {"name": "r²SCAN on a slab", "program": "dft", "known_error": "In our r²SCAN tests, work functions were 0.2 eV too low on average and up to 0.7 (37 faces of 16 crystals), and five elements' mean surface energies within 21% of measurement; compounds' are untested."}, "notes": ["The surface stress is rough: in our test on one face of a metal, it went from 0.8 to 1.9 N/m with the mesh and the thickness.", "The cut breaks 17.3 Zr–Pd (3.09 to 3.24 Å), 11.6 Zr–Sb (3.00 Å), 5.8 Pd–Sb (2.73 Å) and 5.8 Zr–Zr (3.52 Å) bonds per nm², for the two new faces together.", "The slab is bare and stoichiometric. A learned potential (PET-OMat) chose its cut and starting positions, from which r²SCAN relaxed it. A reconstruction may have been missed, and no other thickness was tried.", "The values leave out spin–orbit coupling."], "values": {"surface_energy_J_per_m2": 1.4, "work_function_eV": 3.12, "tensile_surface_stress_averaged_over_directions_N_per_m": -1.8, "outer_atoms_move_out_from_slab_middle_A": {"Zr": -0.51}}, "structure": {"cell": {"a": 6.837, "b": 4.339, "c": 7.974}, "sites": [["Zr", "4c", 0.0169, 0.25, 0.1969], ["Pd", "4c", 0.1646, 0.25, 0.5744], ["Sb", "4c", 0.2666, 0.25, 0.8949]], "relaxed_in": "r²SCAN", "starting_structure": "a measured one from the Crystallography Open Database", "slab": {"atoms": 24, "thickness_A": 13.7, "surface_cell": {"a": 4.34, "b": 7.97, "gamma": 90.0}}}, "ground_state": {"method": "r²SCAN", "program": "dft", "energy_above_hull_meV_per_atom": 29, "magnetic_order": "none"}, "run_times": {"this_property": ["The learned potential PET-OMat, first guess at the structure, which DFT may not use (12 atoms): 12 s on 4 vCPUs (AMD EPYC).", "The learned potential PET-OMat, screening and relaxations of candidate slabs, 3 runs (at most 112 atoms): from 43 s (1 face) to 4.1 min (13 faces) on 16 vCPUs (AMD EPYC), summing to 5.7 min.", "r²SCAN relaxation in a fixed cell, 3 runs (cell with vacuum): from 39 s (24 atoms, 45 k-points, 6 steps) to 70 s (48 atoms, 20 k-points, 5 steps) on 16 vCPUs (AMD EPYC), summing to 2.7 min.", "r²SCAN single point, 2 runs: 60 s (12 atoms, 875 k-points) and 1.8 min (48 atoms, 35 k-points, cell with vacuum) on 4 vCPUs (AMD EPYC 9R45).", "r²SCAN single point, 4 runs: from 18 s (12 atoms, 910 k-points) to 30 s (24 atoms, 104 k-points, cell with vacuum) on 16 vCPUs (AMD EPYC), summing to 98 s.", "Together these used 2.9 vCPU-hours.", "These runs were for 3 cuts of its faces together."]}}